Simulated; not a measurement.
{"formula": "Sr4Ga3Sn", "space_group": "Pmm2", "property": "electric field gradients and quadrupole couplings", "method": {"name": "r²SCAN", "program": "dft", "known_error": "In our tests on 74 crystals, none a known magnet or with a U, 83 quadrupole couplings lay typically 10% from the measured ones, but small ones can be far off, and in four salts with nearly degenerate d orbitals Fe's Mössbauer splittings were mostly 1.6 to 3 times too large."}, "notes": ["The gradients are for atoms at rest. Vzz is the tensor's principal value of largest size. A coupling is the size of eQVzz/h, for the isotope's tabulated quadrupole moment Q (Stone, IAEA, INDC(NDS)-0833, 2021). A site's number counts its element's sites in the structure's order.", "Spin–orbit coupling is left out, which can move the gradients at and beside Sn. In our tests it moved some heavy elements' by next to nothing, and Bi's in Bi₂Se₃ by over half.", "The gradients are those of the magnetic state, whose order, uneven filling of the orbitals or slight distortion can give a site a gradient or an asymmetry that the structure's symmetry forbids. Where it makes a site's atoms differ, the largest is given. An NQR line leaves out the hyperfine field of that order, which would split it."], "caution": "Some of these results are doubtful; see the notes after them.", "structure": {"cell": {"a": 4.456, "b": 4.86, "c": 11.884}, "sites": [["Sr", "1a", 0, 0, 0], ["Sr", "1b", 0, 0.5, 0.4971], ["Sr", "1c", 0.5, 0, 0.7137], ["Sr", "1d", 0.5, 0.5, 0.2215], ["Ga", "1a", 0, 0, 0.3023], ["Ga", "1b", 0, 0.5, 0.7836], ["Ga", "1c", 0.5, 0, 0.4147], ["Sn", "1d", 0.5, 0.5, 0.9262]], "relaxed_in": "r²SCAN", "starting_structure": "a calculated one from the Alexandria database"}, "values": {"sites": {"Sr1": {"Vzz_1e21_V_per_m2": 2.15, "asymmetry": 0.75, "isotope": "87Sr", "quadrupole_coupling_size_MHz": 15.9, "highest_NQR_line_MHz": 2.52}, "Sr2": {"Vzz_1e21_V_per_m2": -0.66, "asymmetry": 0.01, "isotope": "87Sr", "quadrupole_coupling_size_MHz": 4.88, "highest_NQR_line_MHz": 0.814}, "Sr3": {"Vzz_1e21_V_per_m2": -2.11, "asymmetry": 0.39, "isotope": "87Sr", "quadrupole_coupling_size_MHz": 15.6, "highest_NQR_line_MHz": 2.57}, "Sr4": {"Vzz_1e21_V_per_m2": -0.35, "asymmetry": 0.12, "isotope": "87Sr", "quadrupole_coupling_size_MHz": 2.59, "highest_NQR_line_MHz": 0.431}, "Ga1": {"Vzz_1e21_V_per_m2": -3.26, "asymmetry": 0.63, "Vzz_axis": "along a", "isotope": "69Ga", "quadrupole_coupling_size_MHz": 13.5, "highest_NQR_line_MHz": 7.16}, "Ga2": {"Vzz_1e21_V_per_m2": -2.13, "asymmetry": 0.26, "Vzz_axis": "along c", "isotope": "69Ga", "quadrupole_coupling_size_MHz": 8.79, "highest_NQR_line_MHz": 4.44}, "Ga3": {"Vzz_1e21_V_per_m2": -3.37, "asymmetry": 0.64, "Vzz_axis": "along a", "isotope": "69Ga", "quadrupole_coupling_size_MHz": 13.9, "highest_NQR_line_MHz": 7.42}, "Sn": {"Vzz_1e21_V_per_m2": -7.77, "asymmetry": 0.69}}}, "ground_state": {"method": "r²SCAN", "program": "dft", "energy_above_hull_meV_per_atom": 60, "magnetic_order": "ferromagnetic", "kind_of_order_is_decided_in_this_method": false}, "notes_on_the_results": {"notes": ["By Löwdin's projections, Ga1's p orbital along the axis of Vzz holds 0.75 electrons, and the two across it 0.83 each on average; Ga2's p orbital along the axis of Vzz holds 0.84 electrons, and the two across it 0.77 each on average; Ga3's p orbital along the axis of Vzz holds 0.75 electrons, and the two across it 0.83 each on average. These counts move charge from anions to cations, so they compare only between sites with like neighbours, and to about 0.03 electron. In our tests an imbalance of under 0.2 electron followed the gradient poorly.", "At Sr1, Sr2, Sr3, Sr4 and Sn, a coarser mesh of k-points may change the gradient by up to a quarter, or by 0.04 × 10²¹ V/m² where it is small.", "The remaining notes are on the crystal's structure and ground state.", "The magnetic order is undecided, since no order with opposed spins was tried. DFT often gives a metal weak moments that the real one lacks, so this one's may not be real."]}, "run_times": {"this_property": ["r²SCAN single point with electric field gradients, 2 runs (8 atoms, spin-polarised): 2.4 min (720 k-points) and 3.2 min (1,560 k-points) on 16 vCPUs (AMD EPYC).", "r²SCAN single point (8 atoms, 336 k-points, spin-polarised): 53 s on 16 vCPUs (AMD EPYC).", "Together these used 1.7 vCPU-hours."]}}